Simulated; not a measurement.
{"material": "amorphous Si₅₇Al₁₆Mg₁₆Sr₁₁ oxide", "family": "silicate glasses and oxynitrides", "design": {"base": "Si", "second": "Al", "second_percent": 16, "third": "Mg", "third_percent": 16, "fourth": "Sr", "fourth_percent": 11, "nitrogen": 0}, "nominal_atomic_percent": {"Al": 6.04, "Mg": 6.04, "O": 62.26, "Si": 21.51, "Sr": 4.15}, "method": "One cell of this glass, which learned potentials quenched from the melt and DFT then relaxed. One cell's values scatter about the glass's. Springs kept the hot anions from pairing. So fast a quench leaves more disorder than a real glass has, and the composition may really crystallise or unmix. VASP then calculated the cells in r²SCAN+rVV10 at one k-point, without spin. A learned potential proposes how the ions follow a strain or a field, and directions in which it slides are pinned. That can leave one cell's modulus a fifth too high. The moduli are Voigt's averages, an upper bound. Neighbours are counted within 1.32 times the cation's usual distance to its three nearest anions, and their means are over the cations. The mean bond length averages each kind of bond's median. The formation energy is from the elements' crystals and molecules, with no correction. The electrons' responses are plain r²SCAN's. The spectrum is of independent electrons on a finer mesh, with the empty bands raised by HSE06's shift. Tauc's line is fitted where α is 30,000 to 200,000 per cm, and no gap is given where it ends well below the cells' lowest transitions. The index is at 633 nm, from ε∞ in a finite field, with that spectrum's dispersion.", "check_against_measurements": {"summary": "Against measurements on dense films and bulk glasses of oxides and oxynitrides, this method's mean error, and its root-mean-square error in a change, were: density 1% low and 5% (45 cases); Young's modulus 18% low and 21% (29 cases); index 1% high and 3% (34 cases); dielectric constant κ 3% low and 37% (76 cases); Tauc gap 13% low and 23% (31 cases, and 1 with no value). Over amorphous materials of all sorts, they were 1% high and 2% for 50 bond lengths, and 1% high and 13% for 53 coordination numbers. No formation energy or thermal conductivity was compared.", "properties": {"density": {"bar": "met", "least_change_taken_as_resolved": "12%"}, "Young's modulus": {"bar": "missed, with an error in a change of 21% (23% among films), against a bar of 11% and 64% for predicting no change", "least_change_taken_as_resolved": "26%"}, "refractive index": {"bar": "missed, with an error in a change of 4.1% among films, against a bar of 3.5% and 19% for predicting no change", "least_change_taken_as_resolved": "7%"}, "dielectric constant κ": {"bar": "missed, with an error in a change of 37% (45% among films), against a bar of 15% and 90% for predicting no change", "least_change_taken_as_resolved": "57%"}, "Tauc gap": {"bar": "missed, with an error in a change of 23%, against a bar of 9% and 39% for predicting no change", "least_change_taken_as_resolved": "26%"}, "mean bond length": {"bar": "missed, with an error in a change of 2.7% among films, against a bar of 2% and 22% for predicting no change", "least_change_taken_as_resolved": "4%"}, "mean coordination number": {"bar": "missed, with an error in a change of 13% (15% among films), against a bar of 10% and 69% for predicting no change", "least_change_taken_as_resolved": "17%"}}}, "atoms_in_the_cell": {"Al": 6, "Mg": 6, "O": 61, "Si": 21, "Sr": 4}, "density_g_per_cm3": 2.67, "youngs_modulus_gpa": 73.734, "mean_coordination": 4.324, "mean_bond_length_angstrom": 1.866, "formation_energy_ev_per_atom": -3.048, "static_dielectric_constant": 6.063, "refractive_index": 1.541, "tauc_gap_ev": 5.985, "bulk_modulus_gpa": 53.683, "shear_modulus_gpa": 29.004, "electronic_dielectric_constant": 2.343, "hse06_gap_between_levels_at_gamma_ev": 4.57, "failures": [], "structure_from_the_learned_potential": {"cubic_cell_side_angstrom": 11.191, "positions_angstrom": {"Al": [[5.669, 10.796, 2.648], [0.717, 8.035, 1.716], [8.635, 3.966, 2.876], [3.56, 0.091, 6.707], [2.145, 3.147, 1.99], [3.037, 7.705, 9.356]], "Mg": [[2.011, 2.892, 10.26], [10.22, 5.142, 0.277], [2.95, 11.0, 10.018], [4.002, 7.807, 3.847], [4.825, 4.309, 2.651], [5.09, 8.034, 7.282]], "O": [[2.618, 6.405, 10.503], [6.673, 3.506, 6.107], [10.602, 1.121, 0.314], [6.89, 10.111, 1.634], [6.42, 10.75, 4.248], [7.032, 7.931, 7.548], [3.636, 3.269, 9.288], [9.533, 4.147, 4.282], [2.45, 8.175, 1.996], [1.448, 1.095, 9.845], [3.607, 10.081, 0.415], [5.887, 1.082, 6.328], [3.242, 2.977, 3.352], [3.648, 0.913, 5.144], [9.079, 2.531, 1.967], [4.276, 5.612, 4.078], [4.766, 7.743, 9.36], [10.845, 10.427, 9.527], [5.117, 3.509, 0.861], [3.944, 0.686, 8.352], [2.968, 7.638, 7.571], [4.813, 10.003, 6.483], [10.678, 1.514, 6.545], [0.866, 4.372, 10.832], [10.464, 0.324, 2.689], [5.016, 1.095, 2.048], [7.356, 5.869, 5.385], [9.117, 5.073, 9.94], [0.514, 2.67, 2.206], [0.492, 6.382, 1.116], [0.505, 7.344, 6.525], [9.718, 6.205, 7.543], [11.111, 9.0, 3.0], [1.891, 10.719, 2.455], [9.706, 3.755, 7.608], [2.549, 8.18, 5.001], [5.057, 5.559, 6.7], [10.144, 1.712, 9.117], [5.598, 7.842, 5.011], [0.211, 8.94, 0.338], [7.353, 7.187, 3.038], [8.181, 1.687, 7.366], [6.864, 4.571, 2.781], [7.52, 10.315, 6.558], [9.592, 8.838, 7.279], [11.137, 7.802, 9.116], [2.055, 9.198, 9.604], [4.86, 1.267, 10.562], [1.814, 0.132, 6.94], [3.77, 3.51, 5.769], [2.889, 2.156, 0.75], [5.97, 2.541, 8.483], [0.505, 10.942, 4.783], [7.359, 5.09, 8.006], [6.399, 6.386, 0.734], [1.477, 2.268, 5.251], [2.614, 4.815, 1.535], [8.863, 5.407, 1.674], [4.362, 9.564, 2.833], [8.223, 8.291, 5.152], [2.413, 5.697, 5.97]], "Si": [[2.113, 7.333, 6.236], [0.843, 0.859, 5.907], [3.896, 5.114, 5.561], [0.458, 9.097, 9.977], [0.477, 10.518, 3.227], [3.051, 9.696, 1.861], [3.085, 2.359, 4.837], [10.454, 1.731, 1.806], [11.08, 0.761, 10.021], [7.035, 7.271, 4.646], [8.06, 8.802, 6.736], [8.969, 5.035, 8.395], [4.572, 1.982, 9.108], [6.632, 5.057, 6.541], [6.139, 10.752, 5.825], [6.703, 2.216, 7.071], [7.326, 5.922, 1.946], [10.54, 7.591, 7.633], [4.548, 2.007, 0.824], [9.683, 2.117, 7.658], [1.731, 5.553, 0.38]], "Sr": [[11.158, 4.489, 5.663], [5.814, 8.731, 0.095], [5.303, 5.128, 10.1], [8.598, 9.763, 3.125]]}}, "structure_relaxed_by_dft": {"cubic_cell_side_angstrom": 11.142, "positions_angstrom": {"Al": [[5.658, 10.726, 2.62], [0.731, 7.978, 1.727], [8.54, 3.952, 2.86], [3.507, 0.064, 6.69], [2.122, 3.112, 1.99], [3.021, 7.672, 9.328]], "Mg": [[1.994, 2.856, 10.225], [10.189, 5.105, 0.297], [2.966, 10.94, 10.005], [4.002, 7.785, 3.836], [4.743, 4.355, 2.598], [5.064, 7.977, 7.24]], "O": [[2.582, 6.375, 10.459], [6.658, 3.494, 6.057], [10.476, 1.107, 0.299], [6.873, 10.031, 1.609], [6.412, 10.677, 4.223], [7.004, 7.919, 7.589], [3.595, 3.253, 9.243], [9.447, 4.136, 4.259], [2.472, 8.107, 1.964], [1.447, 1.044, 9.866], [3.703, 9.994, 0.394], [5.839, 1.087, 6.265], [3.211, 2.964, 3.353], [3.591, 0.88, 5.126], [8.98, 2.503, 1.968], [4.243, 5.604, 4.075], [4.748, 7.658, 9.306], [10.753, 10.359, 9.498], [5.103, 3.518, 0.837], [3.929, 0.66, 8.323], [2.935, 7.647, 7.543], [4.775, 9.948, 6.467], [10.571, 1.46, 6.45], [0.866, 4.326, 10.816], [10.412, 0.298, 2.667], [5.043, 1.102, 2.049], [7.344, 5.854, 5.379], [9.124, 5.035, 9.893], [0.482, 2.649, 2.178], [0.494, 6.32, 1.165], [0.484, 7.317, 6.481], [9.647, 6.195, 7.49], [11.08, 8.934, 3.007], [1.882, 10.647, 2.345], [9.665, 3.744, 7.53], [2.516, 8.131, 4.949], [5.038, 5.545, 6.692], [10.163, 1.726, 9.034], [5.576, 7.813, 5.033], [0.177, 8.86, 0.353], [7.338, 7.188, 3.041], [8.127, 1.669, 7.363], [6.786, 4.599, 2.755], [7.463, 10.289, 6.569], [9.557, 8.84, 7.288], [11.095, 7.738, 9.084], [2.042, 9.163, 9.595], [4.859, 1.263, 10.515], [1.768, 0.132, 6.949], [3.78, 3.482, 5.77], [2.892, 2.132, 0.762], [5.927, 2.547, 8.429], [0.577, 10.902, 4.724], [7.323, 5.057, 7.992], [6.389, 6.447, 0.701], [1.46, 2.289, 5.269], [2.63, 4.781, 1.55], [8.812, 5.39, 1.662], [4.329, 9.548, 2.875], [8.198, 8.269, 5.172], [2.398, 5.669, 5.985]], "Si": [[2.094, 7.311, 6.207], [0.83, 0.858, 5.877], [3.876, 5.09, 5.557], [0.444, 9.041, 9.945], [0.5, 10.46, 3.182], [3.087, 9.623, 1.824], [3.066, 2.348, 4.839], [10.361, 1.712, 1.796], [11.018, 0.744, 9.979], [7.015, 7.253, 4.646], [8.025, 8.786, 6.751], [8.94, 5.007, 8.35], [4.544, 1.975, 9.064], [6.609, 5.034, 6.521], [6.093, 10.698, 5.793], [6.662, 2.206, 7.022], [7.285, 5.945, 1.925], [10.486, 7.567, 7.6], [4.555, 2.005, 0.827], [9.638, 2.106, 7.588], [1.732, 5.517, 0.402]], "Sr": [[11.097, 4.564, 5.588], [6.046, 8.801, 10.961], [5.286, 5.154, 10.032], [8.568, 9.696, 3.115]]}}, "run_times": ["melt and quench on the learned potential PET-MAD-S 1.6 (with VASP's single points, to correct its pressure), 6 runs (98 to 101 atoms): 2,470 to 3,075 s each on 4 vCPUs (Intel Xeon).", "r²SCAN+rVV10 relaxation in VASP, 6 runs (98 to 101 atoms): 201 to 512 s each on 16 vCPUs (AMD EPYC, Intel Xeon).", "r²SCAN response to a field in VASP, 4 runs (98 to 101 atoms): 703 to 1,437 s each on 16 vCPUs (AMD EPYC, Intel Xeon).", "r²SCAN+rVV10 force constants in VASP, 4 runs (98 to 101 atoms): 583 to 713 s each on 16 vCPUs (AMD EPYC).", "r²SCAN+rVV10 elastic constants in VASP, 5 runs (98 to 101 atoms): 542 to 965 s each on 16 vCPUs (AMD EPYC, Intel Xeon).", "HSE06 levels in VASP, 4 runs (98 to 101 atoms): 107 to 172 s each on 16 vCPUs (AMD EPYC, Intel Xeon).", "r²SCAN optical spectrum in VASP, 4 runs (98 to 101 atoms): 374 to 590 s each on 16 vCPUs (AMD EPYC, Intel Xeon).", "r²SCAN response to a field in VASP (again, by damped steps, as the Born charges had missed their sum rule) (98 atoms): 843 s on 16 vCPUs (Intel Xeon).", "r²SCAN+rVV10 elastic constants in VASP, with no result: 882 s on 16 vCPUs (AMD EPYC)."]}